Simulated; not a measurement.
{"title": "First ligand exchange, on amorphous SiO₂ with 4.1 OH per nm²: SiI₄ binds at O–H and loses I as HI", "sort": "first ligand exchange", "process": "Steps of this sort occur in a precursor's half-cycle of atomic layer deposition. These molecules and this surface are one of many combinations that were calculated for comparison, and need not be a working process.", "equation": "O–H* + SiI₄ → O–SiI₃* + HI", "notation": "A star marks what is bound to the surface.", "surface": "amorphous SiO₂ with 4.1 OH per nm²", "molecules": ["SiI₄, silicon tetraiodide", "HI, hydrogen iodide"], "series": [{"series": "on several surfaces: SiI₄ binds at X–H and loses I as HI", "what_changes": "the surface", "here": "amorphous SiO₂ with 4.1 OH per nm²"}, {"series": "on amorphous SiO₂ with 4.1 OH per nm²: SiL₄ binds at O–H and loses L as HL", "what_changes": "the ligand L", "here": "I"}, {"series": "on amorphous SiO₂ with 4.1 OH per nm²: a precursor of Si binds at O–H and loses I as HI", "what_changes": "the rest of the precursor", "here": "SiI₄"}, {"series": "on amorphous SiO₂ with 4.1 OH per nm²: SiI₄ loses one I after another, the first as it arrives from the gas", "what_changes": "the number of ligands already lost", "here": 0}], "method": {"slab": "The slab was cut from a glass that the learned potential PET-MAD-S 1.6 quenched from the melt, and that r²SCAN+rVV10 relaxed to zero stress. Its lower part is held, and the cut bonds there are capped with H or OH. That potential chose which silanols to condense, and annealed the top, and r²SCAN+rVV10 then chose among several forms. This is one patch of 1.5 nm² of one glass, whose sites differ from each other and from other patches'. It has strained small rings, and hollows about 5 Å deep. For this record DFT relaxed all but the 34 held atoms of the slab's 101 (Si₂₉H₁₂O₆₀), in a periodic cell of 12.05 by 12.04 Å at 91° (1.45 nm²) that is 27.5 Å high. Any DFT that went into making the slab beforehand, as for its lattice constants, was done in our DFT code, another plane-wave PAW code.", "dft": "Plane-wave PAW DFT in VASP 6.6.1, with a cutoff of 500 eV, the Γ point alone, Gaussian smearing of 0.01 eV and a dipole correction. Each gas is one molecule in a box, at the same cutoff. The PAW datasets are VASP's H_GW, I, O_GW_new and Si, whose projectors are applied in real space on slabs. Structures were converged on r²SCAN+rVV10's own forces, to 0.03 eV/Å unless a doubt says otherwise, by our optimiser, in which a learned potential only chooses the next point. Each energy is then a single point from a fresh start, with its total moment held at a whole number. Where a closed shell on a slab had orbitals that polarise easily, or a narrow gap, a start with opposed moments was tried too, and a triplet if that won, if the gap was narrow or, in r²SCAN+rVV10, if one atom had filled and empty levels close together. A molecule with a small gap was tried at other total moments. Other methods began from r²SCAN+rVV10's moments, and on a slab kept an open shell's total. The lowest state is given, and that search can miss a lower one. The values in HSE06-D3(BJ), rev-vdW-DF2 and RPBE are such single points on r²SCAN+rVV10's structures, and not those methods' own minima or saddles. RPBE has no dispersion term, so can put a state that dispersion binds, as it does a large adsorbed molecule, far too high. Short launches in RPBE start each run, seed its spins, and print the charges of r²SCAN+rVV10's orbitals, which they then hold still. Their energies and forces, of which VASP can warn, aren't used.", "search": "Paths were searched with the potential PET-MAD (PET-MAD-S 1.6, learned from r²SCAN without spin), with D3(BJ) added. From 14 choices of reacting atoms it relaxed 224 poses with the bonds half made, tried to climb from 33 of them to saddles, and drove the bonds from 20 other starts, and found 39 paths, repeats included. The choices were of these sorts: at an OH bonded to one Si, with that group's own hydrogen; at an OH bonded to one Si, whose proton is passed on by an OH bonded to one Si. A second learned potential made 184 further searches for saddles and relaxed 200 poses of the adsorbed gas. 6 of the lowest paths were then tried in DFT. The record gives one that runs downhill from the gas if there is one, and otherwise the lowest, preferring those without side reactions. Each saddle has a negative curvature in DFT, and was followed down on both sides. A lower path, or another reaction altogether, may exist. Any barrier between the gas and the path's start wasn't searched for in DFT.", "clusters": "A value “on a cluster” is the slab's in HSE06-D3(BJ), plus the named method's less HSE06-D3(BJ)'s on H8I4O2Si3, which is cut from each structure around the reacting atoms, with H on its 6 cut bonds. A gas is its own cluster. Those runs are PySCF's, all-electron and scalar-relativistic (X2C), with density fitting and no counterpoise correction. The functionals are in x2c-TZVPPall with added diffuse functions, and the VV10 and rVV10 terms are evaluated on densities that were converged without them. Whatever the cluster leaves out, such as most of a molecule's binding by dispersion, stays the hybrid's. As a test of the cut, the change from r²SCAN+rVV10 to HSE06-D3(BJ) in the barrier differs by 0.17 eV between cluster and slab, or 14% of that value. In six other cases, ωB97M-V's values on a cluster lay a mean 0.07 eV (6%) from its values on the whole slab in our DFT code, mostly binding more, and 0.19 eV (25%) for one adsorption.", "zero_point_terms": "They are harmonic, from the vibrations of 11 atoms at and around the reacting bonds, with all the others held. Each is for r²SCAN+rVV10's own states, and needn't suit a method whose value is between others. DFT's are from central differences of 0.03 Å, which soften the turning of an X–H, so that a free H₂'s or HF's reads up to about 200i cm⁻¹. "}, "known_errors": ["This sort of step missed our check against measurements. Against 4 measured apparent activation energies, of silanes with silica's OH and of water with Al–CH₃, with zero-point terms added, r²SCAN+rVV10 was off by 0.27 eV on average (31% of their mean size), and too low in 2. On the same structures the error was 0.26 eV (30%) in HSE06-D3(BJ), 0.28 eV (33%) in rev-vdW-DF2, 0.48 eV (56%) in RPBE. Of 5 differences over 0.3 eV between those cases, r²SCAN+rVV10 had the right sign in 3, and was off by 0.45 eV (55%) on average. One reference was measured in supercritical CO₂, and one is our slope through two measured rates. No barrier of a metal precursor, or on a nitride, was checked. As a rough test of energies, one molecule's ligand exchanges in r²SCAN+rVV10 released this share of a whole cycle's measured heat, which includes the film's condensation: 72% for Al₂O₃. These checks, and any counts of repeated searches, are from calculations in our DFT code, another code. On our DFT code's structures for 81 cases, VASP's barriers and energies differed from that code's by a mean 0.016 eV in r²SCAN+rVV10 (1.4% of their mean size), by 0.009 eV or less in HSE06-D3(BJ) and RPBE (under 1%), and by 0.031 eV in rev-vdW-DF2 (3%). In the 38 quickest of 64 cases that were repeated whole, r²SCAN+rVV10's values differed by a median 0.013 eV (1%). But three of those searches ended with another path or site, and had values up to fourfold, or 1.5 eV, apart.", "In 97 random steps of this kind, searched with one potential, a second search with twice the tries found a path more than 0.1 eV lower, or one with no barrier, in 16, where barriers averaged 0.9 eV. Three slower ones hadn't ended, and neither search can find a mechanism that wasn't among its routes.", "In our DFT code, a finer k-mesh moved barriers and reaction energies by under 0.01 eV on average (under 1%), and by 0.17 eV at most.", "Energies are electronic ones, extrapolated to no smearing, with no zero-point, thermal or entropy terms and no spin–orbit coupling. They hold for this slab and coverage, and the slab's size wasn't varied for this case."], "reacting_bonds": {"site_and_mechanism": "at an OH bonded to one Si, whose proton is passed on by an OH bonded to one Si", "bonds_to_form": ["H97–I104", "Si102–O98", "H99–O96"], "bonds_to_break": ["O96–H97", "Si102–I104", "O98–H99"]}, "outcome": "One saddle was found on the path.", "values": [{"quantity": "barrier", "definition": "The energy of the saddle less that of the adsorbed complex. The path itself starts 0.35 eV above the latter, and no barrier between those two was calculated.", "eV": {"r²SCAN+rVV10": 1.21, "HSE06-D3(BJ)": 1.42, "rev-vdW-DF2": 1.18, "RPBE": 0.89, "ωB97M-V on a cluster": 1.44}, "agreement": "The slab's 3 methods with dispersion span 0.24 eV, or 20% of r²SCAN+rVV10's value.", "zero_point_term_to_add_eV": {"r²SCAN+rVV10": -0.03}}, {"quantity": "saddle's energy from the gas", "definition": "The energy of the saddle less that of the reactants apart. It's negative where the saddle lies below the gas's level.", "eV": {"r²SCAN+rVV10": 0.42, "HSE06-D3(BJ)": 0.27, "rev-vdW-DF2": 0.4, "RPBE": 1.45, "ωB97M-V on a cluster": 0.32}, "agreement": "The slab's 3 methods with dispersion agree on the sign, and span 0.15 eV, or 36% of r²SCAN+rVV10's value. RPBE, without dispersion, has the same sign as r²SCAN+rVV10.", "zero_point_term_to_add_eV": {"r²SCAN+rVV10": -0.02}}, {"quantity": "reverse barrier", "definition": "The energy of the saddle less that of the path's end.", "eV": {"r²SCAN+rVV10": 1.2, "HSE06-D3(BJ)": 1.22, "rev-vdW-DF2": 1.09, "RPBE": 1.14, "ωB97M-V on a cluster": 1.34}, "agreement": "The slab's 3 methods with dispersion span 0.13 eV, or 11% of r²SCAN+rVV10's value.", "zero_point_term_to_add_eV": {"r²SCAN+rVV10": 0.08}}, {"quantity": "largest rise", "definition": "Each method's own largest rise from one state to a later one, between the reactants and the products, among the states that it calculated. In r²SCAN+rVV10 it's from the adsorbed complex to the saddle.", "eV": {"r²SCAN+rVV10": 1.21, "HSE06-D3(BJ)": 1.42, "rev-vdW-DF2": 1.18, "RPBE": 1.45, "ωB97M-V on a cluster": 1.44}, "agreement": "The slab's 3 methods with dispersion span 0.24 eV, or 20% of r²SCAN+rVV10's value.", "zero_point_term_to_add_eV": {"r²SCAN+rVV10": -0.03}}, {"quantity": "adsorption energy", "definition": "The energy of the adsorbed complex less that of the reactants apart. It's negative where the gas binds, before it reacts. Places near the reacting sites were searched, and DFT also began from the lowest pose of a separate search over the whole face.", "eV": {"r²SCAN+rVV10": -0.79, "HSE06-D3(BJ)": -1.15, "rev-vdW-DF2": -0.78, "RPBE": 0.56, "ωB97M-V on a cluster": -1.11}, "agreement": "The slab's 3 methods with dispersion agree on the sign, and span 0.37 eV, or 47% of r²SCAN+rVV10's value. RPBE, without dispersion, has the opposite sign to r²SCAN+rVV10.", "zero_point_term_to_add_eV": {"r²SCAN+rVV10": 0.01}}, {"quantity": "reaction energy", "definition": "The energy of the products apart less that of the reactants apart. It's negative where the step releases energy. The surface after was relaxed from this path's end, and may not be in its lowest form.", "eV": {"r²SCAN+rVV10": -0.5, "HSE06-D3(BJ)": -0.61, "rev-vdW-DF2": -0.45, "RPBE": 0.16, "ωB97M-V on a cluster": -0.75}, "agreement": "The slab's 3 methods with dispersion agree on the sign, and span 0.16 eV, or 32% of r²SCAN+rVV10's value. RPBE, without dispersion, has the opposite sign to r²SCAN+rVV10.", "zero_point_term_to_add_eV": {"r²SCAN+rVV10": -0.15}}, {"quantity": "reaction energy to the lowest product found", "definition": "The same equation's energy, to the lowest product of a separate search over sites and conformers, which a learned potential proposed and DFT relaxed. No path to that product was calculated. This case's series take this value. Its route or site, before it relaxed: at an OH bonded to one Si, with that group's own hydrogen. In it O92 is bonded to Si102 and Si71; Si102 is bonded to O92, I106, I103 and I105.", "eV": {"r²SCAN+rVV10": -0.79, "HSE06-D3(BJ)": -0.92, "rev-vdW-DF2": -0.7, "RPBE": -0.04}, "agreement": "The slab's 3 methods with dispersion agree on the sign, and span 0.22 eV, or 28% of r²SCAN+rVV10's value. RPBE, without dispersion, has the same sign as r²SCAN+rVV10."}, {"quantity": "reaction energy before anything leaves", "definition": "The energy of the path's end less that of the reactants apart.", "eV": {"r²SCAN+rVV10": -0.78, "HSE06-D3(BJ)": -0.95, "rev-vdW-DF2": -0.7, "RPBE": 0.31, "ωB97M-V on a cluster": -1.02}, "agreement": "The slab's 3 methods with dispersion agree on the sign, and span 0.25 eV, or 32% of r²SCAN+rVV10's value. RPBE, without dispersion, has the opposite sign to r²SCAN+rVV10.", "zero_point_term_to_add_eV": {"r²SCAN+rVV10": -0.11}}, {"quantity": "desorption energy of what leaves", "definition": "The energy of the products apart less that of the path's end. It includes the surface's relaxation afterwards, and no barrier to it was searched for.", "eV": {"r²SCAN+rVV10": 0.28, "HSE06-D3(BJ)": 0.35, "rev-vdW-DF2": 0.25, "RPBE": -0.15, "ωB97M-V on a cluster": 0.27}, "agreement": "The slab's 3 methods with dispersion agree on the sign, and span 0.10 eV, or 36% of r²SCAN+rVV10's value. RPBE, without dispersion, has the opposite sign to r²SCAN+rVV10.", "zero_point_term_to_add_eV": {"r²SCAN+rVV10": -0.04}}], "rate_constants": {"about": "log₁₀ of rates in s⁻¹ over one saddle at one site, by harmonic transition-state theory. Each takes its method's energies, and r²SCAN+rVV10's quantum vibrations of the atoms that the zero-point terms cover, with those under 50 cm⁻¹ raised to that. The spread is that of the methods with dispersion. It isn't the whole error, since tunnelling, other paths, anharmonic motion and the other atoms' entropy are left out. None is given where a barrier is too low for the theory, or from a molecule that the method binds by under 3kT. They haven't been checked against measurements, and aren't rates of growth or etching.", "tables": [{"of": "From the gas over the saddle. It's for a free site and an ideal gas at 1 Torr, and holds while adsorbed molecules mostly desorb again. None is given where they would mostly fill the site.", "rates": [{"celsius": 100, "log10_per_second": {"r²SCAN+rVV10": -6.9, "HSE06-D3(BJ)": null, "rev-vdW-DF2": -6.5, "RPBE": -20.8, "ωB97M-V on a cluster": null}}, {"celsius": 200, "log10_per_second": {"r²SCAN+rVV10": -5.6, "HSE06-D3(BJ)": -4.0, "rev-vdW-DF2": -5.3, "RPBE": -16.6, "ωB97M-V on a cluster": -4.5}, "spread_in_decades": 1.6}, {"celsius": 300, "log10_per_second": {"r²SCAN+rVV10": -4.8, "HSE06-D3(BJ)": -3.4, "rev-vdW-DF2": -4.5, "RPBE": -13.8, "ωB97M-V on a cluster": -3.9}, "spread_in_decades": 1.4}, {"celsius": 400, "log10_per_second": {"r²SCAN+rVV10": -4.1, "HSE06-D3(BJ)": -3.0, "rev-vdW-DF2": -3.9, "RPBE": -11.9, "ωB97M-V on a cluster": -3.4}, "spread_in_decades": 1.1}]}, {"of": "From the adsorbed complex over the saddle. The molecule can desorb instead, so this doesn't rank gases by how readily they react.", "rates": [{"celsius": 100, "log10_per_second": {"r²SCAN+rVV10": -3.9, "HSE06-D3(BJ)": -6.8, "rev-vdW-DF2": -3.6, "RPBE": null, "ωB97M-V on a cluster": -7.0}, "spread_in_decades": 3.4}, {"celsius": 200, "log10_per_second": {"r²SCAN+rVV10": -0.6, "HSE06-D3(BJ)": -2.9, "rev-vdW-DF2": -0.3, "RPBE": null, "ωB97M-V on a cluster": -3.0}, "spread_in_decades": 2.7}, {"celsius": 300, "log10_per_second": {"r²SCAN+rVV10": 1.5, "HSE06-D3(BJ)": -0.3, "rev-vdW-DF2": 1.8, "RPBE": null, "ωB97M-V on a cluster": -0.5}, "spread_in_decades": 2.3}, {"celsius": 400, "log10_per_second": {"r²SCAN+rVV10": 3.1, "HSE06-D3(BJ)": 1.5, "rev-vdW-DF2": 3.3, "RPBE": null, "ωB97M-V on a cluster": 1.4}, "spread_in_decades": 1.9}]}, {"of": "Backwards from the path's end over the saddle. The molecule can desorb instead, so this doesn't rank gases by how readily they react.", "rates": [{"celsius": 100, "log10_per_second": {"r²SCAN+rVV10": -5.8, "HSE06-D3(BJ)": -6.0, "rev-vdW-DF2": -4.4, "RPBE": null, "ωB97M-V on a cluster": -7.7}, "spread_in_decades": 3.3}, {"celsius": 200, "log10_per_second": {"r²SCAN+rVV10": -2.2, "HSE06-D3(BJ)": -2.4, "rev-vdW-DF2": -1.1, "RPBE": null, "ωB97M-V on a cluster": -3.7}, "spread_in_decades": 2.6}, {"celsius": 300, "log10_per_second": {"r²SCAN+rVV10": 0.1, "HSE06-D3(BJ)": 0.0, "rev-vdW-DF2": 1.1, "RPBE": null, "ωB97M-V on a cluster": -1.1}, "spread_in_decades": 2.2}, {"celsius": 400, "log10_per_second": {"r²SCAN+rVV10": 1.8, "HSE06-D3(BJ)": 1.6, "rev-vdW-DF2": 2.6, "RPBE": null, "ωB97M-V on a cluster": 0.7}, "spread_in_decades": 1.9}]}]}, "notes": ["HSE06-D3(BJ)'s exact exchange is on VASP's coarser grid (PRECFOCK = Fast). "], "states": {"about": "All of these are r²SCAN+rVV10's, unless a key names another method. An atom's number is its place in the cell, and a bonded neighbour is any atom within about 1.3 times the sum of the covalent radii, which at a saddle can be a mere contact. Energies count from the surface before the step, with any arriving gas far away. An imaginary wavenumber is from DFT's curvature along a direction that the optimiser's model gave, so its size is roughly a lower limit. Stiff vibrations are the harmonic ones above 1300 cm⁻¹, of the atoms around the reacting bonds alone. A slab's gap and edges are those of the whole thin slab at its k-points, surface states and underside included, so they aren't the material's own. Where a molecule has no bound empty level, its LUMO is a state of its box. The dipole is the whole cell's, and is positive where its positive end is on top. Bader's charges are from VASP's smooth valence density, in basins that critic2 found, and in tests lay up to 0.23 e from those of our DFT code (about 6% of Si's, and 10% of H's). ", "in_order": [{"state": "the surface before the step", "is": "a minimum", "lengths_Å": {"H99–O96": 1.68, "O96–H97": 0.97, "O98–H99": 0.98}, "stiff_vibrations_per_cm": [3447, 3608], "bonded_neighbours_Å": {"O96": "H97 0.97, Si72 1.63", "H97": "O96 0.97", "O98": "H99 0.98, Si74 1.59", "H99": "O98 0.98"}, "bader_charges_e": {"O96": -1.48, "H97": 0.69, "O98": -1.51, "H99": 0.71}, "gap_eV": {"r²SCAN+rVV10": 6.2, "HSE06-D3(BJ)": 7.32}, "band_edges_from_the_vacuum_eV": {"r²SCAN+rVV10": {"highest_filled": -8.14, "lowest_empty": -1.94}, "HSE06-D3(BJ)": {"highest_filled": -9.09, "lowest_empty": -1.78}}, "dipole_e_Å": -0.5}, {"state": "the arriving gas", "is": "a molecule of SiI₄", "lengths_Å": {"Si102–I104": 2.44}, "bonded_neighbours_Å": {"Si102": "I104 2.44, I105 2.44, I106 2.44, I103 2.44", "I104": "Si102 2.44"}, "bader_charges_e": {"Si102": 1.9, "I104": -0.48}, "homo_lumo_gap_eV": {"r²SCAN+rVV10": 3.62, "HSE06-D3(BJ)": 4.26}}, {"state": "the adsorbed complex", "is": "a minimum off the path, the lowest that was found with the gas whole, which may lie at another site", "energy_eV": -0.79, "lengths_Å": {"Si102–I104": 2.44, "I105–H101": 2.62, "I105–O92": 3.17}, "stiff_vibrations_per_cm": [3384, 3543], "bonded_neighbours_Å": {"O92": "H93 0.96, Si71 1.62", "H101": "O100 0.97", "Si102": "I106 2.42, I103 2.43, I104 2.44, I105 2.47", "I104": "Si102 2.44", "I105": "Si102 2.47"}, "bader_charges_e": {"O92": -1.46, "H101": 0.65, "Si102": 1.88, "I104": -0.46, "I105": -0.44, "sum over the atoms from the gas": 0.11}, "gap_eV": {"r²SCAN+rVV10": 3.55, "HSE06-D3(BJ)": 4.22}, "dipole_e_Å": -0.45}, {"state": "the path's start", "is": "a minimum", "energy_eV": -0.43, "lengths_Å": {"H97–I104": 3.39, "Si102–O98": 3.79, "H99–O96": 1.68, "O96–H97": 0.97, "Si102–I104": 2.47, "O98–H99": 0.98}}, {"state": "the saddle", "is": "a saddle", "energy_eV": 0.42, "lengths_Å": {"H97–I104": 2.89, "Si102–O98": 1.93, "H99–O96": 1.43, "O96–H97": 0.98, "Si102–I104": 2.69, "O98–H99": 1.05}, "angles_deg": {"O96–H97–I104": 122, "Si102–I104–H97": 85, "I104–Si102–O98": 81, "H99–O98–Si102": 112, "H97–O96–H99": 103, "O98–H99–O96": 170}, "stiff_vibrations_per_cm": [1394, 2287, 3467], "bonded_neighbours_Å": {"O96": "H97 0.98, Si72 1.65", "H97": "O96 0.98", "O98": "H99 1.05, Si74 1.66, Si102 1.93", "H99": "O98 1.05", "Si102": "O98 1.93, I106 2.45, I105 2.51, I103 2.56, I104 2.69", "I104": "Si102 2.69"}, "bader_charges_e": {"O96": -1.47, "H97": 0.69, "O98": -1.59, "H99": 0.71, "Si102": 1.88, "I104": -0.48}, "gap_eV": {"r²SCAN+rVV10": 2.25, "HSE06-D3(BJ)": 2.89}, "dipole_e_Å": -1.07}, {"state": "the path's end", "is": "a minimum", "energy_eV": -0.78, "lengths_Å": {"H97–I104": 1.65, "Si102–O98": 1.65, "H99–O96": 0.97, "O96–H97": 1.87, "Si102–I104": 4.65, "O98–H99": 1.8}, "stiff_vibrations_per_cm": [1997, 3642], "bonded_neighbours_Å": {"O96": "H99 0.97, Si72 1.62", "H97": "I104 1.65", "O98": "Si74 1.64, Si102 1.65", "H99": "O96 0.97", "Si102": "O98 1.65, I106 2.42, I105 2.43, I103 2.44", "I104": "H97 1.65"}, "bader_charges_e": {"O96": -1.49, "H97": 0.09, "O98": -1.62, "H99": 0.69, "Si102": 2.31, "I104": -0.07}, "gap_eV": {"r²SCAN+rVV10": 4.04, "HSE06-D3(BJ)": 4.7}, "dipole_e_Å": -0.42}, {"state": "the surface after the step", "is": "a minimum", "lengths_Å": {"Si102–O98": 1.65, "H99–O96": 0.97, "O98–H99": 1.81}, "stiff_vibrations_per_cm": [3639], "bonded_neighbours_Å": {"O96": "H99 0.97, Si72 1.62", "O98": "Si74 1.64, Si102 1.65", "H99": "O96 0.97", "Si102": "O98 1.65, I105 2.42, I106 2.43, I103 2.44"}, "bader_charges_e": {"O96": -1.52, "O98": -1.62, "H99": 0.7, "Si102": 2.3}, "gap_eV": {"r²SCAN+rVV10": 4.06, "HSE06-D3(BJ)": 4.71}, "band_edges_from_the_vacuum_eV": {"r²SCAN+rVV10": {"highest_filled": -6.91, "lowest_empty": -2.85}, "HSE06-D3(BJ)": {"highest_filled": -7.38, "lowest_empty": -2.66}}, "dipole_e_Å": -0.53}, {"state": "the leaving gas", "is": "a molecule of HI", "lengths_Å": {"H97–I104": 1.61}, "stiff_vibrations_per_cm": [2341], "bonded_neighbours_Å": {"H97": "I104 1.61", "I104": "H97 1.61"}, "bader_charges_e": {"H97": -0.04, "I104": 0.04}, "homo_lumo_gap_eV": {"r²SCAN+rVV10": 5.61, "HSE06-D3(BJ)": 6.2}}]}, "structures": {"about": "Positions in Å of the reacting groups and the atoms that hold them, with the vacuum along +z. The slab is periodic in its plane, so two bonded atoms may be printed a cell apart. The minima and saddles are r²SCAN+rVV10's.", "the path's start": "Si72 8.23 6.46 14.73; Si74 7.36 1.87 14.86; O96 8.34 5.11 15.63; H97 9.24 4.92 15.94; O98 7.25 2.77 16.18; H99 7.50 3.71 16.07; Si102 8.38 1.42 19.53; I103 6.29 2.63 19.77; I104 10.07 2.95 18.57; I105 9.20 0.72 21.72; I106 8.11 -0.52 18.10", "the saddle": "Si72 8.23 6.42 14.70; Si74 7.39 1.82 14.79; O96 8.36 5.02 15.56; H97 9.22 4.91 16.02; O98 7.34 2.84 16.09; H99 7.67 3.81 15.87; Si102 6.92 2.62 17.96; I103 4.56 3.23 17.20; I104 9.58 3.00 18.16; I105 6.64 3.72 20.21; I106 6.89 0.19 18.24", "the path's end": "Si72 8.26 6.32 14.73; Si74 7.33 1.84 14.82; O96 8.36 4.92 15.53; H97 9.29 4.15 16.97; O98 6.93 2.76 16.12; H99 7.57 4.38 15.68; Si102 5.56 2.86 17.02; I103 3.65 3.17 15.53; I104 10.02 3.35 18.21; I105 5.83 4.84 18.41; I106 5.33 0.86 18.37"}, "run_times": ["search for the step's paths with the learned potential PET-MAD and D3(BJ) (106 atoms): 5,468 s on 16 vCPUs (AMD EPYC).", "first guesses at the step's saddles with the learned potential PET-MAD and D3(BJ) (106 atoms): 594 s on 16 vCPUs (AMD EPYC).", "searches for saddles and their ends with a learned potential, and not DFT, 3 runs (106 atoms): 68 to 337 s each on one shared H100.", "relaxations with a learned potential, and not DFT, 2 runs (104 to 106 atoms): 24 to 49 s each on one shared H100.", "checks of the proposed structures with the learned potential PET-MAD and D3(BJ), 2 runs (106 atoms): 49 to 1,292 s each on 8 vCPUs (AMD EPYC).", "search for the lowest product with the learned potential PET-MAD and D3(BJ) (106 atoms): 362 s on 16 vCPUs (Intel Xeon).", "single points of a molecule or a capped cluster in HSE06-D3(BJ), ωB97M-V, r²SCAN+rVV10, in a triple-zeta basis, in PySCF, 3 runs (2 to 12 atoms): 8 to 89 s each on 8 vCPUs (AMD EPYC).", "single points of a molecule or a capped cluster in HSE06-D3(BJ), ωB97M-V, r²SCAN+rVV10, in a triple-zeta basis, in PySCF, 4 runs (15 to 17 atoms): 144 to 213 s each on 16 vCPUs (AMD EPYC, Intel Xeon)."]}